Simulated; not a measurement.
{"formula": "NbS2", "space_group": "P-6m2", "property": "one free layer's structure and bands, and the energy to peel it off the crystal", "method": {"name": "r²SCAN+rVV10, with HSE06 for the gap that is marked so", "program": "dft", "known_error": "Layers with moments or a Hubbard U are all but untested against measurement, and in our tests of r²SCAN+rVV10 on others its exfoliation energies lay within the wide scatter of measurements for three crystals and 35% under the one measurement for a fourth, the gaps of 11 monolayers were on average a fifth narrower than tunnelling spectra give on a substrate (which itself narrows them), and the ionisation energies of three dichalcogenides were within 0.15 eV of the usual values on a substrate, so that with the narrow gaps their affinities came out 0.4 to 0.6 eV too large, while wide-gap BN's ionisation energy was 1.5 eV too small. Those tests were all without HSE06."}, "notes": ["The gap is called direct or indirect in the zone of the layer's magnetic cell.", "X lies along the layer's a, and Y along its b.", "The layer's values leave out spin–orbit coupling.", "The free layer keeps the order of spins that it has within the crystal, and no other was tried.", "The crystal's spins or orbitals distort it. The bulk structure given here averages that out, but the layer keeps it, and its strain and contacts are counted from the distorted crystal.", "The shortest contact between the crystal's layers is S–S.", "The layer was relaxed with about 14 Å of vacuum between its images, keeping its symmetry, and wasn't tested for distortions or unstable vibrations. Its cell is converged to about 0.3% by its stress, with any steps made between relaxations in fixed cells.", "The space group and the ground state are the bulk crystal's, as are the sizes of the errors in the later notes, though their warnings about the method hold for the layer too.", "The remaining notes are on the crystal's structure and ground state.", "r²SCAN+rVV10 can choose the wrong magnetic order, or give one to a crystal that really has none."], "caution": "Some of these results are doubtful; see the notes after them.", "structure": {"free_layer": {"layer_group_in_its_standard_setting": "p-6m2", "cell": {"a": 3.335, "b": 11.58, "gamma": 90.0}, "columns": ["element", "x", "y", "height_Å", "moment_within_its_sphere_μB"], "atoms": [["Nb", 0.0, 0.1667, 0.0, 0.44], ["Nb", 0.0, 0.6667, 0.0, -0.44], ["Nb", 0.5, 0.4167, 0.0, 0.12], ["Nb", 0.5, 0.9167, 0.0, -0.12], ["S", 0.0, 0.0009, -1.56, 0.0], ["S", 0.0, 0.5009, -1.56, 0.0], ["S", 0.5, 0.2509, -1.56, 0.0], ["S", 0.5, 0.7509, -1.56, 0.0], ["S", 0.0, 0.0009, 1.56, 0.0], ["S", 0.0, 0.5009, 1.56, 0.0], ["S", 0.5, 0.2509, 1.56, 0.0], ["S", 0.5, 0.7509, 1.56, 0.0]], "relaxed_in": "r²SCAN+rVV10"}, "bulk_crystal": {"cell": {"a": 3.339, "c": 6.683}, "sites": [["Nb", "1a", 0, 0, 0], ["S", "2h", "1/3", "2/3", 0.2334]], "relaxed_in": "r²SCAN+rVV10", "starting_structure": "a calculated one from the Alexandria database"}}, "values": {"exfoliation_energy_meV_per_Å2": 14.0, "exfoliation_energy_meV_per_atom": 45, "exfoliation_energy_from_a_better_stacking_meV_per_Å2": 22.3, "layer_band_gap_eV": 0.28, "layer_gap_is_direct": false, "layer_least_direct_gap_eV": 0.38, "layer_valence_top_at": "Γ", "layer_conduction_bottom_at": "a point 0.8 of the way from Γ to X", "layer_band_gap_hse06_eV": 0.69, "layer_ionisation_energy_eV": 6.33, "layer_electron_affinity_eV": 6.05, "layer_magnetic_order": "antiferromagnetic", "layer_thickness_between_outermost_nuclei_Å": 3.12, "layer_strain_when_freed_percent": 0.0, "layer_spacing_in_the_crystal_Å": 6.68, "shortest_contact_between_layers_Å": 3.55}, "ground_state": {"method": "r²SCAN+rVV10", "program": "dft", "energy_above_hull_meV_per_atom": 28, "magnetic_order": "antiferromagnetic", "kind_of_order_is_decided_in_this_method": false}, "notes_on_the_results": {"notes": ["By an estimate from runs of rigid layers, the crystal would gain 8.3 meV/Å² by sliding its layers to another stacking.", "Where the edges lie is less sure than the gap, since other valleys may come close.", "In HSE06, by the DFT code, at the same positions and without spin–orbit coupling, the layer's gap is 0.69 eV. The crystal's gap in HSE06 is 0.46 eV.", "The cell given is the layer's magnetic one, with 4 times the area of its chemical cell.", "The remaining notes are on the crystal's structure and ground state.", "The crystal lies 28 meV per atom above another structure of this formula, one from the Materials Project in space group P6_3/mmc.", "The magnetic order is undecided, since the lowest states are too close to rank with confidence.", "In its magnetic order, a distortion shifts atoms by up to 0.01 Å, which is averaged out in the structure that is given.", "Calculated moments can open a gap as narrow as this crystal's in one that is really a metal, as r²SCAN's do in TaSe₂, though a real gap may also be wider."]}, "run_times": {"this_property": ["r²SCAN+rVV10 single point, 29 runs (12 atoms, spin-polarised): from 15 s (85 k-points, cell with vacuum) to 2.5 min (850 k-points) on 16 vCPUs, summing to 27 min.", "r²SCAN+rVV10 single point (12 atoms, 27 k-points, spin-polarised, cell with vacuum): 42 s on 4 vCPUs (Intel Xeon).", "r²SCAN+rVV10 relaxation in a fixed cell, 3 runs (12 atoms, 85 k-points, spin-polarised, cell with vacuum, 4 steps): 16 to 19 s each on 16 vCPUs (AMD EPYC), summing to 53 s.", "r²SCAN+rVV10 single point with band energies, 2 runs (12 atoms, 27 k-points, spin-polarised, cell with vacuum): 25 s (bands at 63 k-points) and 35 s (bands at 30 k-points) on 16 vCPUs.", "HSE06 single point with band energies, 2 runs (12 atoms, 10 k-points, spin-polarised, cell with vacuum): 53 s (bands at 4 k-points) and 57 s (bands at 7 k-points) on 32 vCPUs (Intel Xeon).", "HSE06 single point with band energies, 2 runs (12 atoms, 30 k-points, spin-polarised): 38 s (bands at 5 k-points) and 52 s (bands at 8 k-points) on 16 vCPUs (AMD EPYC).", "PBEsol+U single point, 2 runs (12 atoms, spin-polarised): 8 s (6 k-points, cell with vacuum) and 8 s (18 k-points) on 4 vCPUs.", "HSE06 single point (12 atoms, 10 k-points, spin-polarised, cell with vacuum): 13 s on 32 vCPUs (Intel Xeon).", "HSE06 single point (12 atoms, 30 k-points, spin-polarised): 18 s on 16 vCPUs (AMD EPYC).", "Together these used 9.4 vCPU-hours."]}}